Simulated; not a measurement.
{"formula": "CsK2LaI6", "space_group": "R3", "property": "Bader charges", "method": {"name": "r²SCAN+rVV10, with Bader's analysis of the density", "program": "our DFT code", "known_error": "In our tests on over 100 crystals, our DFT code's and VASP's mean charges of an element differed by 0.01 e in the median, and by about 0.3 e at most, in perchlorates, where our DFT code's match a calculation with all the electrons."}, "notes": ["A Bader charge is not an oxidation state: in a salt it's usually smaller, and in an alloy it also counts how the atoms share the space.", "Our own script averages the atoms' charges, and gives any maximum of the density on a bond between two like atoms of a non-metal or metalloid to those atoms.", "The values leave out spin–orbit coupling.", "The remaining notes are on the crystal's structure and ground state.", "The gap of a halide in r²SCAN+rVV10 is typically 25 to 35% too narrow, by our tests.", "With spin–orbit coupling a gap in r²SCAN+rVV10 is usually too narrow, so it needn't be nearer the real one than the gap without."], "structure": {"cell": {"a": 8.75, "c": 22.866}, "sites": [["Cs", "3a", 0, 0, 0], ["K", "3a", 0, 0, 0.2015], ["K", "3a", 0, 0, 0.7262], ["La", "3a", 0, 0, 0.5262], ["I", "9b", 0.0445, 0.3515, 0.1156], ["I", "9b", 0.0831, 0.7205, 0.2814]], "relaxed_in": "r²SCAN+rVV10", "starting_structure": "a calculated one from the Alexandria database"}, "values": {"mean_charges_e": {"Cs": 0.84, "K": 0.83, "La": 1.91, "I": -0.73}, "mean_basin_volumes_Å3": {"Cs": 41.3, "K": 23.0, "La": 23.5, "I": 59.7}}, "ground_state": {"method": "r²SCAN+rVV10", "program": "our DFT code", "energy_above_hull_meV_per_atom": 66, "magnetic_order": "none"}, "notes_on_the_results": {"notes": ["The basins leave out 7% of the cell, where the density is under 0.001 electrons per bohr³."]}, "run_times": {"this_property": ["Our DFT code, r²SCAN+rVV10 single point with Bader charges (10 atoms, 98 k-points): 1.8 min on 4 vCPUs (Intel Xeon)."]}}